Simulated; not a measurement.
{"formula": "K2CdZr3S8", "space_group": "R3m", "property": "refractive index and optical absorption", "method": {"name": "r²SCAN+rVV10 by independent particles, moved to HSE06's gap, without excitons, local fields, phonons or spin–orbit coupling", "program": "dft", "known_error": "In our tests on 54 crystals with direct gaps over 1.2 eV, it missed the refractive index measured below the gap by 3% on average, while Abbe numbers were about a quarter too high, and absorption near the edge was often only half the measured."}, "notes": ["The onsets share the error of HSE06's gap. In our tests on 150 semiconductors to which it gave 1 to 4 eV, HSE06 missed the measured gap by 0.3 eV on average, and was up to about 1 eV too narrow in ionic ones.", "The remaining notes are on the crystal's structure and ground state.", "The gap in r²SCAN+rVV10 is typically 20 to 30% too narrow, by our tests."], "values": {"refractive_index_at_long_wavelengths": 2.41, "electronic_permittivity": 5.82, "refractive_index_at_589_nm": 2.81, "refractive_index_at_589_nm_by_polarisation": {"across c": 3.03, "along c": 2.33}, "birefringence_at_long_wavelengths": 0.324, "birefringence_at_589_nm": 0.693, "abbe_number": null, "onset_of_direct_absorption_at_1_per_μm_eV": 2.2, "onset_above_band_gap_eV": 0.21, "onset_of_direct_absorption_at_10_per_μm_eV": 2.28, "direct_absorption_at_589_nm_per_μm": 0, "efficiency_of_an_ideal_solar_cell_0.5_μm_thick_by_direct_absorption_percent": 16.2}, "structure": {"cell": {"a": 7.51, "c": 23.481}, "sites": [["K", "3a", 0, 0, 0], ["K", "3a", 0, 0, 0.3489], ["Cd", "3a", 0, 0, 0.5067], ["Zr", "9b", 0.1644, 0.8356, 0.831], ["S", "3a", 0, 0, 0.2231], ["S", "3a", 0, 0, 0.7688], ["S", "9b", 0.161, 0.839, 0.1041], ["S", "9b", 0.1764, 0.8236, 0.5611]], "relaxed_in": "r²SCAN+rVV10", "starting_structure": "a calculated one from the Alexandria database"}, "ground_state": {"method": "r²SCAN+rVV10", "program": "dft", "energy_above_hull_meV_per_atom": 18, "magnetic_order": "none"}, "notes_on_the_results": {"notes": ["Every transition is moved up by 0.54 eV, which makes the least direct gap 2.20 eV, as in HSE06. The band gap in HSE06 is 1.99 eV, and without phonons nothing is absorbed between the two.", "The transition across r²SCAN+rVV10's least direct gap, at Γ, is weak: its Kane energy 2|p|²/m is 0.69 eV, as a mean over polarisations (1.0 across c and 0.00 along c). Several states lie at each end, and the Kane energy is summed over those at one end. The first transition at that point whose mean Kane energy is 1 eV or more lies 0.81 eV higher. But absorption is strong just above that gap, so the transition across the least direct gap doesn't describe the edge.", "Some polarisation reaches 1 per μm at 2.20 eV, and at 2.83 eV all of them do, a spread of 0.63 eV. By axis, it is first reached at 2.20 eV across c and 2.83 eV along c.", "Up to 9 eV, the mean ε₂, smoothed by 0.1 eV, has peaks of 1.9 at 2.3 eV, 7.6 at 3.6 eV and 7.4 at 7.0 eV.", "The mean index rises by 0.1378 from 656 to 486 nm, for an Abbe number of 13.2, which doesn't count, since the crystal absorbs at or near those wavelengths.", "Sunlight (AM1.5G) offers 14.8 mA/cm² above the band gap of 1.99 eV, of which a film 500 nm thick on a mirror, with no reflection at its front, absorbs 10.5 by direct transitions. With only the radiative loss of a perfect absorber with that gap, a film's efficiency would be 16.2%."]}, "run_times": {"this_property": ["HSE06 single point with band energies (14 atoms, 50 k-points, bands at 3 k-points): 30 s on 16 vCPUs (AMD EPYC).", "r²SCAN+rVV10 single point with independent-particle optics (14 atoms, 4×4×4 k-mesh, 145 bands, k·p interpolation between the k-points): 67 s on 4 vCPUs (Intel Xeon).", "r²SCAN+rVV10 single point with independent-particle optics (14 atoms, 4×4×4 k-mesh, 1 k-point for the optics, 41 empty bands): 2.2 min on 4 vCPUs (Intel Xeon).", "Together these used 21 vCPU-minutes."]}}